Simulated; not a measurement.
{"formula": "Na2CdTeS", "space_group": "P3m1", "property": "lattice thermal conductivity", "of": {"temperature_K": 300}, "method": {"name": "the phonons' Boltzmann equation with three-phonon, four-phonon and isotope scattering, and wave-like tunnelling between branches, on forces from r²SCAN+rVV10", "program": "The DFT code, phono3py 4.13 and FourPhonon 1.3, with our own scripts for the force constants", "known_error": "In our test of r²SCAN near 300 K on 7 crystals with such strongly damped phonons, it was typically a factor of 1.4 from the measured value, and mostly too low."}, "notes": ["Te and S are ordered here on sites with like surroundings, over which a real sample may mix them at random. The conductivity is the ordered model's. Scattering by disorder is left out, so the disordered alloy's may be several times lower, above all where it mixes unlike masses.", "The conductivity is a mean over directions, for the perfect lattice as it is at 0 K, whether or not that survives to this temperature.", "The force constants were fitted to the forces in 166 randomly displaced supercells, with Born charges found by perturbation theory with r²SCAN.", "The strongest bonds set the cubic forces' share, which says little of a loosely held atom.", "The carriers' medians are weighted by the heat that each mode carries, and that of the free path needn't be the product of the other two. These medians follow whichever modes still carry the heat, so more scattering can raise them.", "Branches are counted from the lowest at each wavevector.", "The phonons' mesh has 2,475 wavevectors, and a listed mode's share of the heat is that of all its equivalent wavevectors together. The modes nearest Γ also stand for the longer waves that the mesh misses, so their shares, and those of the lowest frequencies, depend on the mesh.", "Tunnelling between branches is in the conductivity, and is left out of the shares of the heat and of the medians.", "An element's sites are numbered in the order in which the structure lists them.", "Wavevectors q are in the reciprocal axes of the conventional cell.", "The values leave out spin–orbit coupling.", "The remaining notes are on the crystal's structure and ground state.", "The gap in r²SCAN+rVV10 is typically 20 to 30% too narrow, by our tests.", "With spin–orbit coupling a gap in r²SCAN+rVV10 is usually too narrow, so it needn't be nearer the real one than the gap without."], "caution": "Some of these results are doubtful; see the notes after them.", "values": {"conductivity_W_per_m_K": 1.2, "conductivity_by_axis_W_per_m_K": {"a": 1.3, "b": 1.3, "c": 0.82}, "isotopically_pure_conductivity_W_per_m_K": 1.2, "conductivity_in_100_nm_grains_W_per_m_K": 0.94, "conductivity_by_axis_within_one_100_nm_grain_W_per_m_K": {"a": 1.1, "b": 1.1, "c": 0.58}, "frequency_below_which_heat_is_carried_in_100_nm_grains_cm-1": {"50%": 41, "90%": 148}, "percent_of_heat_by_the_lowest_three_branches_in_100_nm_grains": 79, "lattice_thermal_diffusivity_mm2_per_s": 0.76, "isochoric_heat_capacity_MJ_per_m3_K": 1.53, "heat_carriers": {"median_free_path_nm": 13, "median_speed_km_per_s": 1.7, "median_lifetime_ps": 7.3, "percent_of_heat_capacity_that_carries_half_the_heat": 1.3}, "frequency_below_which_heat_is_carried_cm-1": {"50%": 36, "90%": 127}, "percent_of_heat_by_frequency_cm-1": {"0 to 20": 20, "20 to 40": 37, "40 to 60": 25, "60 to 80": 3, "80 to 100": 4, "100 to 120": 1, "120 to 140": 2, "140 to 160": 2, "160 to 180": 1, "180 to 200": 3, "over 200": 3}, "percent_of_heat_by_branch": {"1": 26, "2": 29, "3": 28, "4": 2, "5": 3, "6": 0, "7 to 15": 11}, "modes_that_carry_the_most_heat": [{"branch": 2, "at": "q = (1/15, 0, 1/11)", "equivalent_wavevectors": 6, "frequency_cm-1": 14, "speed_km_per_s": 1.9, "lifetime_ps": 100, "percent_of_heat": 4.5}, {"branch": 1, "at": "q = (1/15, 0, 1/11)", "equivalent_wavevectors": 6, "frequency_cm-1": 12, "speed_km_per_s": 1.8, "lifetime_ps": 110, "percent_of_heat": 4.2}, {"branch": 3, "at": "q = (1/15, 0, 0)", "equivalent_wavevectors": 6, "frequency_cm-1": 21, "speed_km_per_s": 3.6, "lifetime_ps": 22, "percent_of_heat": 4.2}, {"branch": 3, "at": "q = (0, 1/15, 1/11)", "equivalent_wavevectors": 6, "frequency_cm-1": 25, "speed_km_per_s": 3.4, "lifetime_ps": 24, "percent_of_heat": 3.3}, {"branch": 3, "at": "q = (0, 0, 1/11)", "equivalent_wavevectors": 2, "frequency_cm-1": 12, "speed_km_per_s": 2.9, "lifetime_ps": 92, "percent_of_heat": 2.9}, {"branch": 3, "at": "q = (1/15, 1/15, 1/11)", "equivalent_wavevectors": 12, "frequency_cm-1": 37, "speed_km_per_s": 2.9, "lifetime_ps": 8.4, "percent_of_heat": 1.4}, {"branch": 2, "at": "q = (1/15, 0, 0)", "equivalent_wavevectors": 6, "frequency_cm-1": 12, "speed_km_per_s": 2.1, "lifetime_ps": 22, "percent_of_heat": 1.4}, {"branch": 1, "at": "q = (1/15, 0, 0)", "equivalent_wavevectors": 6, "frequency_cm-1": 10, "speed_km_per_s": 1.8, "lifetime_ps": 26, "percent_of_heat": 1.3}], "heat_capacity_weighted_anharmonic_linewidth_percent_of_frequency": 5.2, "cubic_forces_at_classical_thermal_displacements_percent_of_harmonic": 28, "four_phonon_percent_of_heat_carrying_phonons_scattering": 12, "tunnelling_percent_of_conductivity": 11}, "structure": {"cell": {"a": 4.574, "c": 7.116}, "sites": [["Na", "1a", 0, 0, 0], ["Na", "1b", "1/3", "2/3", 0.2699], ["Cd", "1c", "2/3", "1/3", 0.716], ["Te", "1a", 0, 0, 0.5539], ["S", "1c", "2/3", "1/3", 0.072]], "relaxed_in": "r²SCAN+rVV10", "starting_structure": "a calculated one, made by putting other elements into a structure from the Materials Project or the Crystallography Open Database and relaxing it with the learned potential PET-OMat"}, "ground_state": {"method": "r²SCAN+rVV10", "program": "dft", "energy_above_hull_meV_per_atom": 1, "magnetic_order": "none"}, "notes_on_the_results": {"notes": ["The conductivity would be 14% higher without four-phonon scattering, and 2% lower in the relaxation-time approximation.", "Our own correction for the longest sound waves, which phono3py's mesh samples poorly, gives 9% of the conductivity.", "The grains' walls are taken to scatter every phonon. The conductivity in grains includes 0.13 W/(m K) of tunnelling, which was calculated again with the walls' scattering added to the modes' widths. The values by axis within one grain include tunnelling.", "Tunnelling isn't calculated again for the mean values without four-phonon scattering and with one isotope of each element, but is held at 0.13 W/(m K).", "By the fitted force constants, the lowest optical mode at Γ is 79 cm⁻¹, moving the atoms mostly perpendicular to c, with 47% of its kinetic energy on Na (26% on Na2 and 20% on Na1), 29% on S, 13% on Te and 12% on Cd; and the lowest mode of the waves that double the cell, at A, is 35 cm⁻¹, moving the atoms mostly perpendicular to c, with 48% of its kinetic energy on Te and 46% on Cd. Under 40 cm⁻¹ the fit can be off by tens of cm⁻¹, and can hide a weak instability. A mode can be low because its atoms are heavy, so these shares needn't show which atom is held most loosely.", "At 300 K its phonons are strongly damped. Heat then also shifts their frequencies, which is left out, and can change the value by a third or more.", "A separate calculation of its harmonic spectrum, by frozen waves, found no imaginary mode at its own wavevectors."]}, "run_times": {"this_property": ["Drawing of randomly displaced supercells: 1 s on 4 vCPUs (AMD EPYC).", "r²SCAN+rVV10 single point, 76 runs: from 6 s (30 atoms, 2×2×2 k-mesh) to 48 s (30 atoms, 3×3×3 k-mesh) on 16 vCPUs, summing to 16 min.", "r²SCAN+rVV10 single point, 94 runs: from 7 s (20 atoms, 2×2×2 k-mesh) to 44 s (25 atoms, 8 k-points) on 4 vCPUs, summing to 34 min.", "r²SCAN DFPT permittivity and Born charges with their ground state (5 atoms, 144 k-points, 384-point k-mesh for the density and further k-points of its own for the field's response): 58 s on 4 vCPUs (Intel Xeon).", "phono3py and FourPhonon, phonon Boltzmann transport with three-phonon scattering and randomly sampled four-phonon processes, after a fit of force constants to given forces (5 atoms, 2,475 three-phonon q-points): 2.5 min on 16 vCPUs (Intel Xeon).", "Together these used 7.1 vCPU-hours."]}}